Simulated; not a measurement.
{"formula": "CaVO(AsO4)", "space_group": "P2_1", "property": "electric field gradients and quadrupole couplings", "method": {"name": "r²SCAN", "program": "dft", "known_error": "In our tests on 74 crystals, none a known magnet or with a U, 83 quadrupole couplings lay typically 10% from the measured ones, but small ones can be far off, and in four salts with nearly degenerate d orbitals Fe's Mössbauer splittings were mostly 1.6 to 3 times too large."}, "notes": ["The gradients are for atoms at rest. Vzz is the tensor's principal value of largest size. A coupling is the size of eQVzz/h, for the isotope's tabulated quadrupole moment Q (Stone, IAEA, INDC(NDS)-0833, 2021). A site's number counts its element's sites in the structure's order.", "The gradients are those of the magnetic state, whose order, uneven filling of the orbitals or slight distortion can give a site a gradient or an asymmetry that the structure's symmetry forbids. Where it makes a site's atoms differ, the largest is given. An NQR line leaves out the hyperfine field of that order, which would split it.", "The remaining notes are on the crystal's structure and ground state.", "r²SCAN can choose the wrong magnetic order, or give one to a crystal that really has none."], "caution": "Some of these results are doubtful; see the notes after them.", "structure": {"cell": {"a": 5.813, "b": 8.948, "c": 7.577, "beta": 89.85}, "sites": [["Ca", "2a", 0.2249, 0, 0.1554], ["Ca", "2a", 0.272, 0.8303, 0.6667], ["V", "2a", 0.0145, 0.6578, 0.2576], ["V", "2a", 0.508, 0.1667, 0.7554], ["As", "2a", 0.232, 0.462, 0.5998], ["As", "2a", 0.2691, 0.3595, 0.0946], ["O", "2a", -0.0003, 0.3488, 0.5792], ["O", "2a", 0.0153, 0.4494, 0.1251], ["O", "2a", 0.1647, 0.581, 0.7627], ["O", "2a", 0.2428, 0.2481, 0.9128], ["O", "2a", 0.2456, 0.7518, 0.1173], ["O", "2a", 0.2565, 0.0858, 0.6377], ["O", "2a", 0.2579, 0.5763, 0.4183], ["O", "2a", 0.3392, 0.2424, 0.2589], ["O", "2a", 0.4902, 0.3752, 0.622], ["O", "2a", 0.4936, 0.4801, 0.081]], "relaxed_in": "r²SCAN", "starting_structure": "a calculated one from the Materials Project"}, "values": {"sites": {"Ca1": {"Vzz_1e21_V_per_m2": -4.75, "asymmetry": 0.53, "isotope": "43Ca", "quadrupole_coupling_size_MHz": 4.69, "highest_NQR_line_MHz": 0.976}, "Ca2": {"Vzz_1e21_V_per_m2": -3.81, "asymmetry": 0.49, "isotope": "43Ca", "quadrupole_coupling_size_MHz": 3.76, "highest_NQR_line_MHz": 0.785}, "V1": {"Vzz_1e21_V_per_m2": -7.92, "asymmetry": 0.87, "isotope": "51V", "quadrupole_coupling_size_MHz": 9.96, "highest_NQR_line_MHz": 1.96}, "V2": {"Vzz_1e21_V_per_m2": -8.97, "asymmetry": 0.43, "isotope": "51V", "quadrupole_coupling_size_MHz": 11.3, "highest_NQR_line_MHz": 2.37}, "As1": {"Vzz_1e21_V_per_m2": 7.53, "asymmetry": 0.69, "Vzz_axis": "towards a neighbouring O", "isotope": "75As", "quadrupole_coupling_size_MHz": 56.7, "highest_NQR_line_MHz": 30.5}, "As2": {"Vzz_1e21_V_per_m2": -5.15, "asymmetry": 0.75, "Vzz_axis": "at 20° to its shortest bond (to O)", "isotope": "75As", "quadrupole_coupling_size_MHz": 38.7, "highest_NQR_line_MHz": 21.1}, "O1": {"Vzz_1e21_V_per_m2": 12.8, "asymmetry": 0.38, "isotope": "17O", "quadrupole_coupling_size_MHz": 7.94, "highest_NQR_line_MHz": 2.32}, "O2": {"Vzz_1e21_V_per_m2": 12.7, "asymmetry": 0.15, "isotope": "17O", "quadrupole_coupling_size_MHz": 7.85, "highest_NQR_line_MHz": 2.34}, "O3": {"Vzz_1e21_V_per_m2": 12.7, "asymmetry": 0.09, "isotope": "17O", "quadrupole_coupling_size_MHz": 7.87, "highest_NQR_line_MHz": 2.36}, "O4": {"Vzz_1e21_V_per_m2": 12.1, "asymmetry": 0.29, "isotope": "17O", "quadrupole_coupling_size_MHz": 7.52, "highest_NQR_line_MHz": 2.22}, "O5": {"Vzz_1e21_V_per_m2": 1.96, "asymmetry": 0.54, "isotope": "17O", "quadrupole_coupling_size_MHz": 1.21, "highest_NQR_line_MHz": 0.346}, "O6": {"Vzz_1e21_V_per_m2": -0.78, "asymmetry": 0.84, "isotope": "17O", "quadrupole_coupling_size_MHz": 0.485, "highest_NQR_line_MHz": 0.132}, "O7": {"Vzz_1e21_V_per_m2": 12.1, "asymmetry": 0.34, "isotope": "17O", "quadrupole_coupling_size_MHz": 7.46, "highest_NQR_line_MHz": 2.19}, "O8": {"Vzz_1e21_V_per_m2": 12.5, "asymmetry": 0.09, "isotope": "17O", "quadrupole_coupling_size_MHz": 7.74, "highest_NQR_line_MHz": 2.32}, "O9": {"Vzz_1e21_V_per_m2": 13.2, "asymmetry": 0.15, "isotope": "17O", "quadrupole_coupling_size_MHz": 8.18, "highest_NQR_line_MHz": 2.44}, "O10": {"Vzz_1e21_V_per_m2": 12.3, "asymmetry": 0.4, "isotope": "17O", "quadrupole_coupling_size_MHz": 7.63, "highest_NQR_line_MHz": 2.22}}}, "ground_state": {"method": "r²SCAN", "program": "dft", "energy_above_hull_meV_per_atom": 111, "magnetic_order": "ferromagnetic", "kind_of_order_is_decided_in_this_method": false}, "notes_on_the_results": {"notes": ["By Löwdin's projections, As1's p orbital along the axis of Vzz holds 0.66 electrons, and the two across it 0.67 each on average; As2's p orbital along the axis of Vzz holds 0.67 electrons, and the two across it 0.67 each on average. These counts move charge from anions to cations, so they compare only between sites with like neighbours, and to about 0.03 electron. In our tests an imbalance of under 0.2 electron followed the gradient poorly.", "Where the asymmetry is near 1, Vzz's sign and axis say little.", "The remaining notes are on the crystal's structure and ground state.", "The magnetic order is undecided, since the lowest states are too close to rank with confidence.", "Without a U, the gap in r²SCAN of a compound with moments on an open d shell can be several times too narrow."]}, "run_times": {"this_property": ["r²SCAN single point with electric field gradients (32 atoms, 120 k-points, spin-polarised): 1.9 min on 16 vCPUs (AMD EPYC).", "r²SCAN single point (32 atoms, 120 k-points, spin-polarised): 2.7 min on 16 vCPUs (AMD EPYC).", "Together these used 74 vCPU-minutes."]}}